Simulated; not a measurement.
{"material": "amorphous Ta₄₆Zr₃₀Hf₂₄ oxide", "family": "amorphous high-κ oxides", "design": {"base": "Ta", "second": "Zr", "second_percent": 30, "third": "Hf", "third_percent": 24, "fourth": null, "fourth_percent": 0, "nitrogen": 0}, "nominal_atomic_percent": {"Hf": 7.43, "O": 69.04, "Ta": 14.24, "Zr": 9.29}, "method": "One cell of this glass, which learned potentials quenched from the melt and DFT then relaxed. One cell's values scatter about the glass's. Springs kept the hot anions from pairing. So fast a quench leaves more disorder than a real glass has, and the composition may really crystallise or unmix. VASP then calculated the cells in r²SCAN+rVV10 at one k-point, without spin. A cell counts as relaxed if no force is over 0.15 eV/Å. A learned potential proposes how the ions follow a strain or a field, and directions in which it slides are pinned. That can leave one cell's modulus a fifth too high. The moduli are Voigt's averages, an upper bound. Neighbours are counted within 1.32 times the cation's usual distance to its three nearest anions, and their means are over the cations. The mean bond length averages each kind of bond's median. The formation energy is from the elements' crystals and molecules, whose runs had their own cutoff and k-meshes, with no correction. The electrons' responses are plain r²SCAN's. The spectrum is of independent electrons on a finer mesh, with the empty bands raised by HSE06's shift. Tauc's line is fitted where α is 30,000 to 200,000 per cm, and no gap is given where it ends well below the cells' lowest transitions. The index is at 633 nm, from ε∞ in a finite field, with that spectrum's dispersion.", "check_against_measurements": {"summary": "Against measurements on dense films and bulk glasses of oxides and oxynitrides, this method's mean error, and its root-mean-square error in a change, were: density 1% low and 5% (45 cases); Young's modulus 18% low and 21% (29 cases); index 1% high and 3% (34 cases); dielectric constant κ 3% low and 37% (76 cases); Tauc gap 13% low and 23% (31 cases, and 1 with no value). Over amorphous materials of all sorts, they were 1% high and 2% for 50 bond lengths, and 1% high and 13% for 53 coordination numbers. No formation energy or thermal conductivity was compared.", "properties": {"density": {"bar": "met", "least_change_taken_as_resolved": "12%"}, "Young's modulus": {"bar": "missed, with an error in a change of 21% (23% among films), against a bar of 11% and 64% for predicting no change", "least_change_taken_as_resolved": "26%"}, "refractive index": {"bar": "missed, with an error in a change of 4.1% among films, against a bar of 3.5% and 19% for predicting no change", "least_change_taken_as_resolved": "7%"}, "dielectric constant κ": {"bar": "missed, with an error in a change of 37% (45% among films), against a bar of 15% and 90% for predicting no change", "least_change_taken_as_resolved": "57%"}, "Tauc gap": {"bar": "missed, with an error in a change of 23%, against a bar of 9% and 39% for predicting no change", "least_change_taken_as_resolved": "26%"}, "mean bond length": {"bar": "missed, with an error in a change of 2.7% among films, against a bar of 2% and 22% for predicting no change", "least_change_taken_as_resolved": "4%"}, "mean coordination number": {"bar": "missed, with an error in a change of 13% (15% among films), against a bar of 10% and 69% for predicting no change", "least_change_taken_as_resolved": "17%"}}}, "known_limit": "In the comparison with measurements, five of nine films with much La or Zr had a calculated κ of 1.6 to 1.8 times the measured one, though two of LaLuO₃ had a third too little. So a rise in κ that comes from adding either may not be real.", "atoms_in_the_cell": {"Hf": 7, "O": 69, "Ta": 14, "Zr": 10}, "density_g_per_cm3": 7.215, "youngs_modulus_gpa": 121.11, "mean_coordination": 6.194, "mean_bond_length_angstrom": 2.06, "formation_energy_ev_per_atom": -3.341, "static_dielectric_constant": 18.402, "refractive_index": 2.107, "tauc_gap_ev": 4.695, "bulk_modulus_gpa": 99.24, "shear_modulus_gpa": 46.703, "electronic_dielectric_constant": 4.276, "hse06_gap_between_levels_at_gamma_ev": 4.679, "failures": [], "structure_from_the_learned_potential": {"cubic_cell_side_angstrom": 11.06, "positions_angstrom": {"Hf": [[2.804, 8.076, 3.398], [4.104, 6.362, 1.009], [10.517, 3.391, 3.258], [3.234, 0.417, 3.211], [4.301, 9.337, 9.752], [1.252, 10.269, 0.804], [7.806, 8.391, 8.742]], "O": [[2.604, 10.041, 4.606], [0.896, 7.587, 8.817], [9.944, 2.42, 1.431], [9.337, 7.153, 4.621], [6.703, 2.581, 0.561], [2.636, 9.688, 2.143], [3.785, 7.224, 10.305], [8.828, 4.181, 4.077], [5.043, 10.731, 3.249], [0.807, 8.299, 6.066], [3.254, 5.948, 3.938], [0.64, 8.331, 0.577], [10.304, 4.498, 8.956], [5.158, 4.007, 3.646], [6.778, 7.397, 10.153], [3.27, 2.069, 4.489], [7.476, 10.796, 2.463], [8.538, 0.443, 0.19], [0.97, 3.13, 10.989], [5.986, 5.486, 1.173], [7.275, 7.98, 1.676], [9.64, 7.114, 1.109], [10.541, 10.62, 1.88], [7.981, 1.087, 6.144], [8.846, 10.067, 4.769], [8.039, 10.594, 8.426], [6.872, 9.841, 6.305], [2.224, 6.626, 1.708], [1.94, 4.879, 8.523], [7.332, 4.392, 8.861], [9.089, 6.658, 9.431], [9.307, 1.698, 3.797], [10.387, 0.205, 7.598], [0.52, 3.263, 5.148], [9.066, 8.641, 7.021], [10.237, 5.915, 6.763], [10.494, 4.751, 1.694], [1.998, 10.863, 7.186], [5.305, 0.925, 5.938], [6.65, 2.03, 4.007], [3.165, 1.948, 10.377], [0.501, 0.365, 10.231], [4.3, 6.265, 7.394], [6.173, 6.507, 5.118], [0.344, 5.832, 10.9], [9.073, 3.664, 6.785], [6.54, 8.912, 4.009], [8.484, 4.476, 0.073], [0.298, 5.464, 3.705], [3.911, 4.171, 5.825], [1.296, 2.336, 7.984], [6.644, 1.735, 8.869], [5.324, 9.728, 0.397], [1.597, 3.436, 2.628], [2.555, 10.117, 10.321], [4.145, 1.969, 1.957], [3.229, 8.587, 7.952], [0.76, 7.787, 3.446], [3.622, 7.935, 5.348], [3.711, 4.312, 0.915], [4.583, 7.86, 2.294], [7.591, 6.739, 7.323], [4.245, 0.089, 8.673], [9.384, 2.363, 9.822], [5.954, 9.259, 8.597], [9.557, 9.126, 9.852], [6.541, 3.562, 6.054], [1.52, 5.524, 5.961], [1.854, 0.988, 1.725]], "Ta": [[2.554, 2.647, 0.917], [10.73, 7.568, 10.155], [4.442, 6.131, 5.548], [8.15, 2.889, 5.252], [0.021, 6.731, 5.219], [7.557, 2.874, 9.989], [10.389, 3.989, 10.906], [9.016, 10.505, 6.61], [2.367, 9.285, 6.382], [9.136, 0.701, 1.957], [8.725, 5.3, 7.896], [5.069, 2.723, 5.104], [6.096, 9.303, 2.07], [0.253, 6.535, 1.895]], "Zr": [[5.458, 3.511, 1.787], [2.228, 4.116, 4.433], [6.818, 10.974, 4.523], [6.03, 0.143, 7.756], [2.755, 6.598, 8.623], [7.738, 6.435, 0.445], [7.678, 7.949, 5.378], [0.588, 4.028, 7.326], [2.177, 0.84, 8.963], [9.687, 0.227, 9.59]]}}, "structure_relaxed_by_dft": {"cubic_cell_side_angstrom": 11.01, "positions_angstrom": {"Hf": [[2.783, 8.031, 3.397], [4.114, 6.294, 1.013], [10.425, 3.397, 3.203], [3.2, 0.393, 3.173], [4.301, 9.223, 9.687], [1.247, 10.23, 0.763], [7.806, 8.356, 8.723]], "O": [[2.636, 9.969, 4.588], [0.956, 7.537, 8.755], [9.937, 2.435, 1.36], [9.276, 7.155, 4.541], [6.776, 2.603, 0.851], [2.598, 9.636, 2.134], [3.812, 7.124, 10.236], [8.718, 4.198, 4.016], [5.012, 10.66, 3.233], [0.825, 8.244, 6.044], [3.114, 5.927, 3.932], [0.665, 8.292, 0.567], [10.273, 4.52, 8.87], [4.973, 4.234, 3.872], [6.774, 7.351, 10.152], [3.203, 2.023, 4.479], [7.399, 10.759, 2.369], [8.325, 0.723, 0.02], [1.04, 3.142, 10.924], [5.993, 5.424, 1.293], [7.254, 7.908, 1.731], [9.61, 7.095, 1.063], [10.364, 10.613, 1.639], [7.913, 1.133, 6.048], [8.827, 10.085, 4.678], [8.041, 10.577, 8.364], [6.874, 9.853, 6.249], [2.225, 6.591, 1.675], [1.938, 4.805, 8.488], [7.395, 4.23, 8.915], [9.069, 6.642, 9.368], [9.114, 1.713, 3.659], [10.348, 0.267, 7.511], [0.426, 3.225, 5.085], [9.023, 8.618, 6.962], [10.114, 5.876, 6.693], [10.468, 4.758, 1.663], [1.998, 10.761, 7.172], [5.257, 0.937, 5.971], [6.402, 2.147, 3.92], [3.237, 1.949, 10.339], [0.555, 0.379, 10.135], [4.341, 6.146, 7.269], [6.201, 6.458, 5.019], [0.371, 5.811, 10.804], [9.023, 3.629, 6.733], [6.509, 8.915, 4.011], [8.491, 4.412, 0.102], [0.281, 5.436, 3.691], [3.722, 4.074, 5.924], [1.33, 2.306, 7.918], [6.582, 1.716, 8.98], [5.306, 9.639, 0.38], [1.552, 3.396, 2.6], [2.579, 10.038, 10.28], [4.15, 1.975, 2.04], [3.3, 8.489, 7.899], [0.74, 7.765, 3.426], [3.672, 7.845, 5.304], [3.75, 4.276, 1.031], [4.56, 7.796, 2.31], [7.508, 6.715, 7.336], [4.24, 0.047, 8.626], [9.478, 2.392, 9.711], [5.979, 9.227, 8.559], [9.559, 9.129, 9.798], [6.449, 3.591, 6.074], [1.459, 5.479, 5.958], [1.862, 0.977, 1.689]], "Ta": [[2.603, 2.657, 0.92], [10.713, 7.538, 10.076], [4.469, 5.996, 5.42], [8.039, 2.95, 5.246], [10.999, 6.696, 5.21], [7.612, 2.691, 10.172], [10.41, 3.994, 10.81], [8.978, 10.477, 6.516], [2.408, 9.2, 6.355], [8.998, 0.781, 1.845], [8.624, 5.244, 7.909], [4.911, 2.705, 5.216], [6.045, 9.229, 2.064], [0.27, 6.536, 1.884]], "Zr": [[5.508, 3.487, 2.084], [2.153, 4.086, 4.405], [6.771, 10.959, 4.453], [6.043, 0.166, 7.771], [2.803, 6.487, 8.525], [7.709, 6.364, 0.503], [7.633, 7.892, 5.351], [0.557, 3.982, 7.274], [2.237, 0.84, 8.92], [9.701, 0.271, 9.475]]}}, "run_times": ["melt and quench on the learned potential PET-MAD-S 1.6 (with VASP's single points, to correct its pressure), 6 runs (97 to 100 atoms): 3,541 to 6,273 s each on 4 vCPUs (AMD EPYC, Intel Xeon).", "r²SCAN+rVV10 relaxation in VASP, 6 runs (97 to 100 atoms): 286 to 1,361 s each on 16 vCPUs (AMD EPYC, Intel Xeon).", "r²SCAN response to a field in VASP, 4 runs (97 to 100 atoms): 982 to 2,648 s each on 16 vCPUs (AMD EPYC).", "r²SCAN+rVV10 force constants in VASP, 4 runs (97 to 100 atoms): 440 to 673 s each on 16 vCPUs (AMD EPYC, Intel Xeon).", "r²SCAN+rVV10 elastic constants in VASP, 6 runs (97 to 100 atoms): 625 to 1,373 s each on 16 vCPUs (AMD EPYC, Intel Xeon).", "HSE06 levels in VASP, 4 runs (97 to 100 atoms): 230 to 349 s each on 16 vCPUs (AMD EPYC, Intel Xeon).", "r²SCAN optical spectrum in VASP, 4 runs (97 to 100 atoms): 474 to 812 s each on 16 vCPUs (AMD EPYC, Intel Xeon)."]}